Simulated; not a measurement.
{"formula": "Al2O3", "space_group": "P-31c", "property": "Bader charges", "method": {"name": "r²SCAN, with Bader's analysis of the density", "program": "our DFT code", "known_error": "In our tests on over 100 crystals, our DFT code's and VASP's mean charges of an element differed by 0.01 e in the median, and by about 0.3 e at most, in perchlorates, where our DFT code's match a calculation with all the electrons."}, "notes": ["A Bader charge is not an oxidation state: in a salt it's usually smaller, and in an alloy it also counts how the atoms share the space.", "Our own script averages the atoms' charges, and gives any maximum of the density on a bond between two like atoms of a non-metal or metalloid to those atoms.", "The remaining notes are on the crystal's structure and ground state.", "The gap in r²SCAN is typically 20 to 30% too narrow, by our tests."], "structure": {"cell": {"a": 4.798, "c": 8.977}, "sites": [["Al", "2b", 0, 0, 0], ["Al", "2c", "1/3", "2/3", 0.25], ["Al", "4f", "1/3", "2/3", 0.5372], ["O", "12i", 0.0315, 0.3551, 0.112]], "relaxed_in": "r²SCAN", "starting_structure": "a calculated one from the Alexandria database"}, "values": {"mean_charges_e": {"Al": 2.59, "O": -1.72}, "mean_basin_volumes_Å3": {"Al": 3.2, "O": 12.8}}, "ground_state": {"method": "r²SCAN", "program": "our DFT code", "energy_above_hull_meV_per_atom": 86, "magnetic_order": "none"}, "notes_on_the_results": {"notes": ["The remaining notes are on the crystal's structure and ground state.", "The crystal lies 86 meV per atom above another structure of this formula, a measured one (COD 2300448) in space group R-3c."]}, "run_times": {"this_property": ["Our DFT code, r²SCAN single point with Bader charges (20 atoms, 320 k-points): 10 s on 4 vCPUs (AMD EPYC)."]}}